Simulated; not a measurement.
{"formula": "BiCrO3", "space_group": "C2/c", "property": "orbital make-up of the electronic states", "method": {"name": "r²SCAN+U (U = 1 eV on Cr), with Löwdin's projections of the states", "program": "our DFT code", "known_error": "In our tests on eleven compounds of Cr to Ni, VASP's U, which acts on other orbitals than our DFT code's, gave the d states 1 to 9 points more of the valence edge, in one made the lowest empty state another band's, and moved the d states' centre up by up to 0.4 eV and the anion's p down by up to 0.6 in the five where those were compared, while another choice of orbitals often changes a share by 10 to 60% of itself."}, "notes": ["Our DFT code projects the states on free atoms' orbitals, made orthogonal by Löwdin's method, and our own script averages over energy, so counts and shares are approximate.", "A shell's centre is the mean energy of the middle 80% of its filled states, over all its element's atoms, and its marks are the means around their 10% and 90% points. Its count includes its share of the bonds, so a formally empty shell has one too.", "What a shell has below the lowest energy that is counted, as in the 2s bands of N, O and F, is left out, so its count can be short.", "Energies are from the valence-band top, and states are counted down to −12 eV, or −17 for Bi 6s. A shell may have gaps between its marks, so its centre is a mean and needn't be a level. Weight in a distant band can pull a mark far out, and the centre too.", "The U lowers the filled states of the shell that it acts on and raises the empty ones, so these figures depend on its size.", "The shares of the highest filled and the lowest empty state are means over any states that are degenerate with them. Those within 0.3 eV can differ, since a flatter band nearby can outweigh that state.", "The rest of the states lies in shells that aren't named, such as most elements' outer s, or in no orbital, as between the atoms. Most metals' empty p shells aren't projected on, so their neighbours' counts and shares take in part of that weight.", "These states are calculated without spin–orbit coupling, which would split Bi 6p.", "The remaining notes are on the crystal's structure and ground state.", "The measured crystal that matches it was made under high pressure, and may be only metastable at normal pressure.", "In our tests on oxides, the gap in r²SCAN with a U missed measured ones by 0.5 eV on average, and was about as often too wide as too narrow.", "With spin–orbit coupling a gap in r²SCAN+U is usually too narrow, so it needn't be nearer the real one than the gap without.", "r²SCAN+U can choose the wrong magnetic order, or give one to a crystal that really has none."], "caution": "The crystal's structure or ground state is in some doubt; see the notes after the results.", "structure": {"cell": {"a": 9.49, "b": 5.506, "c": 9.626, "beta": 108.71}, "sites": [["Bi", "8f", 0.1333, 0.2098, 0.6308], ["Cr", "4c", 0.25, 0.25, 0], ["Cr", "4e", 0, 0.2391, 0.25], ["O", "8f", 0.0861, 0.1968, 0.0863], ["O", "8f", 0.1449, 0.0238, 0.8419], ["O", "8f", 0.1543, 0.4718, 0.3668]], "relaxed_in": "r²SCAN+U (U = 1 eV on Cr)", "starting_structure": "a measured one from the Crystallography Open Database"}, "values": {"filled_shells": {"Bi 6s": {"electrons_per_atom": 1.8, "centre_eV": -8.84, "lower_mark_eV": -10.5, "upper_mark_eV": -1.9}, "Bi 6p": {"electrons_per_atom": 1.3, "centre_eV": -4.26, "lower_mark_eV": -6.0, "upper_mark_eV": -1.3}, "Cr 3d": {"electrons_per_atom": 4.1, "centre_eV": -2.45, "lower_mark_eV": -5.4, "upper_mark_eV": -0.4}, "O 2p": {"electrons_per_atom": 5.0, "centre_eV": -3.44, "lower_mark_eV": -5.8, "upper_mark_eV": -1.2}}, "shares_within_0.3_eV_of_the_valence_band_top_percent": {"O 2p": 45, "Cr 3d": 45, "Bi 6s": 4, "Bi 6p": 3, "the rest": 3}, "shares_within_0.3_eV_of_the_conduction_band_bottom_percent": {"Bi 6p": 63, "O 2p": 11, "Cr 3d": 9, "the rest": 17}, "shares_of_the_highest_filled_state_percent": {"O 2p": 48, "Cr 3d": 44, "Bi 6s": 3, "Bi 6p": 2, "the rest": 3}, "shares_of_the_lowest_empty_state_percent": {"Bi 6p": 65, "Cr 3d": 9, "O 2p": 9, "the rest": 18}}, "ground_state": {"method": "r²SCAN+U", "program": "our DFT code", "energy_above_hull_meV_per_atom": 20, "magnetic_order": "antiferromagnetic"}, "notes_on_the_results": {"notes": ["The remaining notes are on the crystal's structure and ground state.", "The ground state's band edges weren't searched for again with spin–orbit coupling, so its gap with that may be too wide."]}, "run_times": {"this_property": ["Our DFT code, r²SCAN+U single point with density of states (40 atoms, 45 k-points, 420-point k-mesh for the density of states, spin-polarised): 4.5 min on 16 vCPUs (AMD EPYC)."]}}